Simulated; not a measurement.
{"formula": "BaH2", "space_group": "P6_3/mmc", "property": "phonon spectrum", "method": {"name": "harmonic phonons by finite displacements in r²SCAN", "program": "Our DFT code for the forces and phonopy 4.13 for the interpolation, with our own scripts for the force constants and sums", "known_error": "In our tests of r²SCAN, 11 of 136 crystals with a measured structure had an imaginary mode, and in 7 crystals whose lowest mode was at 20i to 73i cm⁻¹, VASP's lay within 9 cm⁻¹ of it."}, "notes": ["The force constants are from frozen waves at 12 distinct wavevectors, on a superlattice that is at least 17 Å across.", "The LO–TO splitting is from Born charges and ε∞ found by perturbation theory in our DFT code with r²SCAN.", "The optical frequencies at Γ are without the shift of the longitudinal modes.", "The zone's boundary is listed only where a wave doubles the cell.", "The dispersion's lines are in the reciprocal axes of the conventional cell, and run from Γ up to the wave that doubles the primitive cell. A point with * is interpolated, which is least sure for the lowest branches, and can make a real mode imaginary. At ζ = 0 the longitudinal modes have their shift for that direction.", "A negative frequency is an imaginary one.", "The remaining notes are on the crystal's structure and ground state.", "The gap in r²SCAN is typically 20 to 30% too narrow, by our tests."], "caution": "Some of these results are doubtful; see the notes after them.", "values": {"has_imaginary_modes": true, "most_imaginary_frequency_cm-1": -128, "most_imaginary_at": "M", "highest_frequency_cm-1": 1079, "optical_frequencies_at_gamma_cm-1": [78, 78, 85, 222, 420, 466, 466, 499, 499, 578, 790, 948, 948, 960, 960], "highest_longitudinal_frequency_at_gamma_cm-1": 1079, "frequencies_at_zone_boundary_cm-1": {"M": [-128, 59, 62, 89, 96, 106, 137, 331, 505, 534, 559, 645, 663, 709, 928, 941, 1012, 1030], "A": [56, 56, 56, 56, 73, 73, 480, 480, 480, 480, 538, 538, 787, 787, 955, 955, 955, 955], "L": [64, 64, 75, 75, 120, 120, 309, 309, 518, 518, 645, 645, 683, 683, 935, 935, 1021, 1021]}, "dispersion_cm-1": {"(ζ, 0, 0)": {"ζ = 0": [0, 0, 0, 78, 78, 85, 222, 420, 466, 499, 499, 578, 757, 790, 948, 948, 960, 1079], "ζ = 1/8*": [21, 24, 42, 80, 82, 88, 227, 384, 472, 505, 532, 578, 748, 762, 946, 957, 966, 1074], "ζ = 1/4": [40, 43, 70, 74, 85, 109, 212, 335, 485, 518, 565, 594, 718, 723, 940, 950, 989, 1061], "ζ = 3/8*": [-57, 54, 57, 88, 91, 129, 133, 327, 499, 529, 562, 630, 681, 709, 931, 944, 1003, 1044], "ζ = 1/2": [-128, 59, 62, 89, 96, 106, 137, 331, 505, 534, 559, 645, 663, 709, 928, 941, 1012, 1030]}, "(ζ, ζ, 0)": {"ζ = 0": [0, 0, 0, 78, 78, 85, 222, 420, 466, 499, 499, 578, 757, 790, 948, 948, 960, 1079], "ζ = 1/6*": [49, 49, 68, 74, 101, 107, 219, 285, 489, 533, 580, 591, 704, 714, 944, 945, 993, 1054], "ζ = 1/4": [-6, 57, 66, 89, 105, 127, 169, 172, 512, 557, 593, 621, 632, 712, 934, 944, 1004, 1031], "ζ = 1/3*": [-44, -44, 72, 100, 100, 122, 122, 131, 558, 558, 564, 616, 616, 718, 931, 942, 1015, 1015], "ζ = 1/2": [-128, 59, 62, 89, 96, 106, 137, 331, 505, 534, 559, 645, 663, 709, 928, 941, 1012, 1030]}, "(0, 0, ζ)": {"ζ = 0": [0, 0, 0, 78, 78, 85, 420, 466, 466, 487, 499, 499, 790, 805, 948, 948, 960, 960], "ζ = 1/8*": [16, 16, 22, 77, 77, 86, 438, 467, 467, 496, 498, 498, 789, 803, 948, 948, 960, 960], "ζ = 1/4": [31, 31, 42, 73, 73, 86, 470, 470, 479, 493, 493, 517, 787, 799, 950, 950, 959, 959], "ζ = 3/8*": [44, 44, 59, 66, 66, 82, 474, 474, 487, 487, 518, 536, 785, 793, 952, 952, 957, 957], "ζ = 1/2": [56, 56, 56, 56, 73, 73, 480, 480, 480, 480, 538, 538, 787, 787, 955, 955, 955, 955]}}, "density_of_states": {"bin_width_cm-1": 100, "percent_of_modes": [25, 10, 4, 4, 3, 13, 13, 5, 0, 13, 9], "percent_imaginary": 0.8}, "mean_frequency_cm-1": null, "zero_point_energy_meV_per_atom": null, "vibrational_entropy_J_per_K_mol_atoms": null, "isochoric_heat_capacity_J_per_K_mol_atoms": null}, "structure": {"cell": {"a": 4.439, "c": 5.995}, "sites": [["Ba", "2c", "1/3", "2/3", 0.25], ["H", "2a", 0, 0, 0], ["H", "2d", "1/3", "2/3", 0.75]], "relaxed_in": "r²SCAN", "starting_structure": "a calculated one from the Materials Cloud three-dimensional crystals database, as copied in the data set Massive Atomic Diversity"}, "ground_state": {"method": "r²SCAN", "program": "our DFT code", "energy_above_hull_meV_per_atom": 20, "magnetic_order": "none"}, "notes_on_the_results": {"notes": ["There are imaginary modes at 2 of the 12 wavevectors that were calculated. The lowest calculated mode is 128i cm⁻¹ at M. It has 84% of its kinetic energy on H and 16% on Ba. H moves furthest. So the crystal would distort at 0 K, unless zero-point motion prevents it. Heat can make such a structure stable, which harmonic phonons can't show.", "The sums over the modes don't count as values, since they need every mode to be real. With every imaginary mode, which is 0.8% of all, taken as a real one of the same size, the sums over the zone give a mean frequency of 478 cm⁻¹, a zero-point energy of 88.9 meV per atom, and at 298 K an entropy of 21.3 and a heat capacity of 16.0 J/(K·mol of atoms). The lowest gap in the spectrum runs from 805 to 928 cm⁻¹.", "The remaining notes are on the crystal's structure and ground state.", "The crystal lies 20 meV per atom above another structure of this formula, a measured one (COD 8103886) in space group Pnma."]}, "run_times": {"this_property": ["Our DFT code, r²SCAN single point, 7 runs (6 atoms, 384 k-points): 5 to 19 s each on 4 vCPUs (AMD EPYC), summing to 93 s.", "Our DFT code, r²SCAN single point, 38 runs: from 7 s (12 atoms, 192 k-points) to 35 s (24 atoms, 96 k-points) on 16 vCPUs, summing to 8.6 min.", "Our DFT code, r²SCAN DFPT permittivity and Born charges with their ground state (6 atoms, 100 k-points, further k-points of its own for the field's response): 13 s on 4 vCPUs (AMD EPYC).", "phonopy, phonon spectrum and thermal properties from given force constants (6 atoms): 2 s on 4 vCPUs (Intel Xeon).", "phonopy, phonon density of states from given force constants (6 atoms): 2 s on 4 vCPUs (Intel Xeon).", "phonopy, phonon dispersion from given force constants (6 atoms): 1 s on 4 vCPUs (Intel Xeon).", "Together these used 2.4 vCPU-hours."]}}